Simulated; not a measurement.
{"molecule": "AlBr3(NHMe2)", "what": "The cross section and rate for the ionisation of tribromo(dimethylamine)aluminium by electrons, with its polarisability, in the gas", "formula": "C2H7AlBr3N", "ligands": {"NHMe2": "dimethylamine"}, "about": "Each species is calculated as one molecule in vacuum, in its lowest form found. Molecules are chosen to fill series, and some have never been made.", "series": ["The ions of MBr3(NHMe2), in the gas", "The ions of Al(NHMe2)X3, in the gas", "The ions of AlBr3L (L neutral), in the gas"], "method": {"structure": "The lowest form found of the neutral, a singlet, from starts that the learned potential OrbMol-v2 proposed. It was relaxed in ωB97X-D3(BJ), in PySCF.", "cross_section": "The binary-encounter-Bethe (BEB) model of Kim and Rudd (Phys. Rev. A 50, 3954), a formula with no fitted constant, on the binding and kinetic energies of Hartree–Fock orbitals from PySCF 2.15.1. Those are in def2-TZVP. The level with the largest share (94%) of the orbital that ωB97X-D3(BJ)'s ion lacks is moved to ωB97M-V's vertical ionisation energy, as is any that lies above that, and the others keep Hartree–Fock's energies, which are often too deep. The rates depend strongly on those levels, so they're rougher than the peak. It's the total over all the ions that a collision gives, but leaves out excitation followed by autoionisation. Orbitals of like energies are listed together. Atoms beyond Ne have that basis uncontracted, and SBKJC core potentials, after Huo and Kim (Chem. Phys. Lett. 319, 576). Ionisation from those cores is left out.", "on_G₀W₀'s_levels": "The same sum, on ωB97X-D3(BJ)'s orbitals in that basis, with their binding energies from PySCF's G₀W₀ (density-fitted, by analytic continuation), and with no level moved. Each estimates a band of the photoelectron spectrum, without spin–orbit coupling, though beyond about 20 eV a real band often breaks up into satellites. Levels that DFT puts deeper than 40 eV only keep DFT's energies, and are marked so. A level's make-up is Löwdin's, in the free atoms' orbitals.", "dipole_and_polarisability": "ωB97M-V without its VV10 term, in PySCF, with all electrons in x2c-TZVPPall and diffuse functions. The polarisability is the electronic part alone, from the dipole in small static fields."}, "checks_against_measurements": ["On 13 measured peak cross sections of main-group molecules (etchants, CO2 and halides of Si, Ga, Ge and Sn), BEB on Hartree–Fock's levels is off by a mean of 1.54 Å² (20.6%), and it misses the limits that were set beforehand (20% in values, 50% in their differences, and 85% of those with the right sign). Its mean signed error is -9.8%, and its largest is 3.71 Å². Its differences between related molecules are 38% off, and 10 of the 11 that are clearly not zero have the right sign. On those 13, BEB on G₀W₀'s levels is off by 22.7%, and misses the limits too. On 7 more (alcohols, oxides of nitrogen and C2H2), which are too few to judge, the two are off by 12.5% and 20.6%, or 16.1% and 19.5% with a rough value for SiMe4.", "The rates, and the cross sections away from the peak, aren't checked.", "On 240 measured photoelectron bands up to 20 eV, of 50 small closed-shell molecules with no metal (matched in order), G₀W₀ is off by a mean of 0.24 eV (1.6%) and at most 1.0 eV, which passes the limit of 3% that was set beforehand. On 58 measured first bands of closed shells, many with heavy atoms, G₀W₀ is off by a mean of 0.15 eV (1.3%) and at most 0.5 eV, which passes the limit of 3% that was set beforehand. Radicals' aren't checked.", "On 16 measured polarisabilities (of hydrides, halides, three metallocenes and OsO4), ωB97M-V is off by a mean of 0.31 Å³ (3.6%), which passes the limit of 6% that was set beforehand, as do its trends. It had no case like this one, so this counts as unchecked."], "vertical_ionisation_energy_eV": {"ωB97M-V": 9.96, "PBE0-D3(BJ)": 9.48, "r²SCAN-D4": 9.26, "B2GP-PLYP-D3(BJ)": 9.83, "CCSD(T)": 10.06}, "Hartree–Fock_orbitals_[binding_eV,kinetic_eV,electrons]": [[10.6, 18.8, 2, "moved to the ionisation energy"], [11.0, 18.3, 4], [11.4, 18.0, 6], [12.6, 17.2, 4], [13.5, 29.3, 2], [15.2, 22.6, 2], [15.5, 33.2, 2], [15.9, 31.3, 2], [16.4, 27.7, 2], [18.0, 35.1, 2], [19.2, 29.2, 2], [20.3, 31.5, 2], [25.3, 37.6, 2], [27.2, 20.8, 2], [27.6, 12.7, 4], [27.6, 29.7, 2], [35.3, 47.1, 2], [307.5, 435.9, 4], [426.1, 601.9, 2]], "BEB_cross_section_Å²": {"10 eV": 0.00642, "12 eV": 0.91, "15 eV": 3.98, "20 eV": 9.16, "30 eV": 16.0, "50 eV": 21.0, "70 eV": 21.7, "100 eV": 20.6, "200 eV": 15.7, "500 eV": 8.92, "1000 eV": 5.34}, "its_peak": {"eV": 66, "Å²": 21.7}, "BEB_rate_coefficient_for_Maxwellian_electrons_m³_per_s": {"kT = 2 eV": {"value": 5.8e-16, "with_the_methods'_highest_and_lowest_ionisation_energies": [5.7e-16, 6.7e-16]}, "kT = 3 eV": {"value": 5e-15, "with_the_methods'_highest_and_lowest_ionisation_energies": [4.9e-15, 5.4e-15]}, "kT = 5 eV": {"value": 3.2e-14, "with_the_methods'_highest_and_lowest_ionisation_energies": [3.2e-14, 3.4e-14]}, "kT = 10 eV": {"value": 1.6e-13, "with_the_methods'_highest_and_lowest_ionisation_energies": [1.6e-13, 1.7e-13]}}, "on_G₀W₀'s_levels": {"G₀W₀_levels_[binding_eV,kinetic_eV,electrons,make-up]": [[10.1, 19.0, 2, "100% Br 4p"], [10.4, 18.5, 4, "98% Br 4p"], [10.8, 17.8, 4, "98% Br 4p"], [10.9, 19.9, 2, "86% Br 4p"], [12.0, 17.4, 4, "84% Br 4p"], [12.6, 32.0, 2, "33% N 2p, 29% Br 4p"], [14.4, 21.6, 2, "37% Br 4p"], [14.7, 33.2, 2, "54% C 2p, 33% H 1s"], [15.0, 30.2, 2, "41% C 2p, 31% H 1s"], [15.5, 28.2, 2, "60% C 2p, 36% H 1s"], [16.9, 36.3, 2, "44% C 2p, 32% N 2p"], [17.7, 29.0, 2, "39% C 2p, 30% N 2p"], [18.8, 32.2, 2, "40% N 2p, 30% C 2p"], [22.8, 38.4, 2, "35% H 1s, 29% C 2s"], [23.5, 13.0, 4, "85% Br 4s"], [23.6, 18.7, 2, "65% Br 4s"], [24.1, 33.3, 2, "37% C 2s, 23% H 1s"], [30.5, 47.9, 2, "49% N 2s"], [281.5, 435.5, 4, "99% C 1s", "DFT's"], [394.8, 601.4, 2, "100% N 1s", "DFT's"]], "BEB_cross_section_Å²": {"12 eV": 1.36, "15 eV": 4.96, "20 eV": 10.8, "30 eV": 18.2, "50 eV": 23.5, "70 eV": 24.0, "100 eV": 22.6, "200 eV": 17.1, "500 eV": 9.65, "1000 eV": 5.76}, "its_peak": {"eV": 64, "Å²": 24.0}, "BEB_rate_coefficient_for_Maxwellian_electrons_m³_per_s": {"kT = 2 eV": 7.6e-16, "kT = 3 eV": 6.2e-15, "kT = 5 eV": 3.9e-14, "kT = 10 eV": 1.9e-13}, "agreement": "Its first level, at 10.08 eV, is within 1% of ωB97M-V's vertical ionisation energy without its spin–orbit shift. Its peak is 11% above that on Hartree–Fock's levels, and its rate at kT = 3 eV is 24% above theirs."}, "in_ωB97M-V": {"dipole_moment_D": 6.49, "mean_polarisability_Å³": 18.0}, "atoms_in_ωB97X-D3(BJ)_Å": "Al 0.000 0.000 0.000; Br 1.033 -1.864 0.783; Br -0.862 -0.244 -2.086; Br 1.050 1.965 0.422; C -2.525 1.221 0.729; N -1.632 0.107 1.133; C -1.313 0.165 2.581; H -3.442 1.218 1.338; H -2.778 1.116 -0.333; H -1.988 2.167 0.876; H -2.117 -0.771 0.949; H -2.239 0.174 3.177; H -0.742 1.082 2.774; H -0.698 -0.702 2.852", "run_times": ["ωB97X-D3(BJ) relaxations of a neutral species, with its vibrations, and its single points in four functionals and with spin–orbit coupling, and its ions at that structure, its Hartree–Fock orbitals and its dipole in small fields, in PySCF (14 atoms): 1,228 s on 8 vCPUs (AMD EPYC).", "ωB97X-D3(BJ) single points of a neutral and its cation, with the neutral's Hartree–Fock orbitals and G0W0 levels, in PySCF (14 atoms): 379 s on 8 vCPUs (AMD EPYC)."]}